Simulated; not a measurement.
{"formula": "Li2UNpN4", "space_group": "I-4m2", "property": "Mössbauer parameters", "of": {"nucleus": "237Np"}, "method": {"name": "r²SCAN", "program": "dft", "known_error": "In our tests its isomer shifts missed 6 measured ones by 6 mm/s on average, of a range of 92."}, "notes": ["The parameters are for atoms at rest. They are calculated with harder PAW data than usual. Velocities are for the γ ray of 59.54 keV. The coupling is eQVzz, for the ground level's tabulated quadrupole moment Q of +3886 mb (Stone, IAEA, INDC(NDS)-0833, 2021).", "The isomer shift is against NpAl₂, from the density at the nucleus by a straight line that is fitted to the measured shifts of 6 sites. So few sites, of which only one is in a metal, make the known error itself unsure. The one of Np(VI) was missed by 16 mm/s when it was left out of the fit. We haven't compared this nucleus's calculated couplings with measured ones.", "Spin–orbit coupling is left out, which can move the gradients at and beside U and Np. In our tests it moved some heavy elements' by next to nothing, and Bi's in Bi₂Se₃ by over half.", "The gradients are those of the magnetic state, whose order, uneven filling of the orbitals or slight distortion can give a site a gradient or an asymmetry that the structure's symmetry forbids.", "The remaining notes are on the crystal's structure and ground state.", "A partly filled 5f shell has several states in r²SCAN, and a calculation can end in one that is up to 0.1 eV per atom above the lowest, with another gap and another ranking of the magnetic orders. In our tests against measurement, r²SCAN bound U₂N₃ too strongly, by 0.12 to 0.15 eV per atom, though it had UN's formation energy right.", "The ground state's moments on neptunium are the spins alone, without the orbital moments that spin–orbit coupling brings. The real moments on neptunium, and their order, may be quite different, or they may vanish.", "r²SCAN can choose the wrong magnetic order, or give one to a crystal that really has none."], "values": {"sites": {"Np": {"isomer_shift_mm_per_s": -15, "quadrupole_coupling_mm_per_s": null}}}, "structure": {"cell": {"a": 4.348, "c": 11.269}, "sites": [["Li", "2a", 0, 0, 0], ["Li", "2c", 0, 0.5, 0.25], ["U", "2b", 0, 0, 0.5], ["Np", "2d", 0, 0.5, 0.75], ["N", "4e", 0, 0, 0.3048], ["N", "4f", 0, 0.5, 0.532]], "relaxed_in": "r²SCAN", "starting_structure": "a calculated one from the Alexandria database"}, "ground_state": {"method": "r²SCAN", "program": "dft", "energy_above_hull_meV_per_atom": null, "magnetic_order": "ferromagnetic"}, "notes_on_the_results": {"notes": ["At Np the calculation gives a quadrupole coupling eQVzz of +1.07 mm/s, from Vzz = +0.55 along c (towards a neighbouring N) and η = 0, with Vzz in 10²¹ V/m².", "No quadrupole coupling is given as a value, since the f shell may be partly filled, and this calculation can't be relied on for which of its orbitals are filled.", "No hyperfine field is given, since at Np it usually comes mostly from the 5f electrons' orbital moment, which needs spin–orbit coupling.", "The remaining notes are on the crystal's structure and ground state.", "r²SCAN puts the filled 5f levels of neptunium too high and the empty ones too low, so the real gap may be much wider than r²SCAN's. Spin–orbit coupling, which is left out, splits the 5f bands of uranium and neptunium, and may change the band gap markedly.", "The gap can differ in other magnetic orders that lie close in energy.", "The f electrons can settle in several states here, and a plain start needn't reach the lowest. So after a first relaxation and search of the magnetic orders, the DFT code searched for it, on coarse settings and with no symmetry imposed. The r²SCAN structure and order were then found again, starting from that search's orbitals. A lower state may still exist, as in a larger cell. The crystal isn't compared with competing phases, since their orbitals weren't searched in that way. The ground state wasn't run with spin–orbit coupling."]}, "run_times": {"this_property": ["r²SCAN single point with electric field gradients (8 atoms, 392 k-points, spin-polarised, 800 eV cutoff): 2.2 min on 4 vCPUs (Intel Xeon)."]}}